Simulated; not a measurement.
{"series": "Guests making the same hops into vacancies of amorphous Ti₄₂Si₈N₅₀, in which only the guest changes", "guest": "Zn", "host": "amorphous Ti₄₂Si₈N₅₀", "what": "One Zn atom on a site of Ti, hopping into a vacancy of that site's element beside it. A real glass needn't diffuse by vacancies, which can close up, above all when it's warm.", "method": "Plane-wave PAW DFT in our DFT code, in neutral cells at the host's own lattice, with a Gaussian smearing of 0.1 eV and no vibrational terms. r²SCAN relaxed the atoms to about 0.025 eV/Å, and ran climbing-image elastic bands to 0.06, at the one k-point (¼, ¼, ¼) and without the program's default test that a top has only one unstable direction. Its energies are single points with a search for lower electronic states, on a shifted 2×2×2 mesh, with a smooth cutoff centred on 510 eV, and are extrapolated to no smearing. PBEsol and RPBE have the same structures, scaled to the host's volume in that functional, with no relaxation or search of their own, so a very low barrier can come out negative. They start from r²SCAN's state, or for a foreign guest from V to Ni afresh, with a moment on it.", "search": "The learned potential PET-MAD-S 1.6 tried 24 random vacancies, each with up to three of its nearest like atoms. 20 stayed open at both ends of a hop with a barrier, and each took its easiest such hop. r²SCAN ran 12 of them for the host's own atom, and these are among those that it confirmed. So they aren't a fair sample of all its sites, and probably favour that atom over a guest. A guest starts from that atom's band. The potential also relaxed three bowed paths for it, and r²SCAN ran the lowest that went another way, if that was about as low. Other neighbours' hops, and the vacancy's way back round the guest, weren't tried.", "definitions": "The substitution energy is that of exchanging a host atom for the guest, with both elements as reservoirs. It and the binding count from any lower state to which the host relaxed once its atom was put back (host_settled_by_eV). A vacancy's formation energy is against its own element too. The binding is positive where the guest makes the vacancy cheaper to form. The barrier is the path's top over its start. The activation over the host's own atom is the guest's barrier, less that atom's on the same hop and less the binding. An element's reference is its crystal, relaxed in each functional: hexagonal close-packed Zn; hexagonal close-packed Ti. A rate is (kT/h) exp(−barrier/kT), with that prefactor assumed, for a guest that is already at the start. It ignores the hop back, and so is no rate of diffusion. Neighbours lie within 0.45 Å of the sum of the two covalent radii. Charges and volumes are Bader's, and are null where the program warned of unstable basins at or beside the guest, and for Be, whose charges proved erratic. Moments are Hirshfeld's, and in a host that is otherwise no magnet a small one on the cell alone may be an artefact. atoms_near lists those within 3.6 Å of the guest, by their x, y and z from it in Å. band is at the one k-point, and gives each image's distance of the guest from its start in Å, and its energy in eV. Of the other bands, an unfinished one was usually stopped as too high, so its top is no saddle, and one to no well ends under 0.05 eV below its top. band's_warnings are the program's own codes. estimated_change_at_a_relaxed_volume_eV comes from the pressures and the bulk modulus, and isn't included in any value.", "lab_check": "This sort of host hasn't been checked. In metallic glasses, changes between guests in the main method's mean activation over the host's own atom missed those in measured activation energies of diffusion by 105% of their size.", "known_errors": "Sites differ, and one guest's barriers in one host scatter by a median 60% of their mean. A missed path leaves a barrier too high. Twice as many bowed paths from another seed moved 48 barriers by a mean of 0.000 eV (0.0% of their mean size). Going from the one k-point to the mesh moved 1309 barriers of voids and vacancies by a mean of 0.05 eV (5% of their mean size), and a 3×3×3 mesh then moved 16 voids' barriers by a mean of 0.02 eV (1% of their mean size). VASP's r²SCAN, on the same structures, differed from 23 barriers by a mean of 0.005 eV (0.5% of their mean size). The test of a top's order left 13 voids' barriers unchanged, 12 of them in metallic glasses. Three more, in trial cells of nitrides, gave no comparison, as the repeat found a lower start. No larger cell was tried.", "the_host": {"cells": "3 periodic cells with no surface, chosen from four or five for a low energy and no strong Bragg peak, though so small a cell can be partly ordered or demixed. Learned potentials quenched them from the melt (NEP89, under 1 GPa, at about 100 and 400 K/ps; PET-MAD-S 1.6 at about 200 K/ps), with springs to keep hot anions from pairing. The learned PET-MAD-S 1.6 annealed each briefly and kept whichever of 560 or more local disturbances, swaps of unlike atoms among them, lowered it, and r²SCAN relaxed it to about zero stress. Such a glass can still settle further, and a deposited film can be more porous, less pure or crystalline.", "atoms_in_a_cell": {"N": 60, "Si": 10, "Ti": 50}, "in_r²SCAN_without_spin": {"density_g_cm3": 4.37, "one_cell's_rough_bulk_modulus_GPa": 180, "states_at_the_Fermi_level_per_eV_and_atom": 0.34, "mean_Bader_charges_e": {"N": -1.82, "Si": 1.97, "Ti": 1.79}}}, "over_the_hops": {"on_Ti_sites": {"substitution_energy_eV": {"count": 4, "mean": {"r²SCAN": 2.65, "PBEsol": 2.86, "RPBE": 2.56}, "r²SCAN's_range": [2.18, 3.48], "r²SCAN's_standard_error": 0.3, "methods'_agreement_beyond_0.05_eV": {"on_each_member's_sign": {"agree": 4, "disagree": 0}, "on_each_pair's_order": {"agree": 5, "disagree": 0, "too_close_to_tell": 1}}}, "binding_to_the_vacancy_eV": {"count": 3, "mean": {"PBEsol": 0.28, "RPBE": 0.23}, "r²SCAN's_range": [-0.2], "r²SCAN's_standard_error": 0.31, "methods'_agreement_beyond_0.05_eV": {"on_each_member's_sign": {"agree": 2, "disagree": 0, "too_close_to_tell": 1}, "on_each_pair's_order": {"agree": 3, "disagree": 0}}}, "barrier_eV": {"count": 4, "mean": {"r²SCAN": 0.31, "PBEsol": 0.29, "RPBE": 0.25}, "r²SCAN's_range": [0.09, 0.54], "r²SCAN's_standard_error": 0.13, "methods'_agreement_beyond_0.05_eV": {"on_each_member's_sign": {"agree": 3, "disagree": 0, "too_close_to_tell": 1}, "on_each_pair's_order": {"agree": 4, "disagree": 0, "too_close_to_tell": 2}}}, "activation_over_the_host's_own_atom_eV": {"count": 3, "mean": {"PBEsol": -1.02, "RPBE": -0.89}, "r²SCAN's_range": [0.0], "r²SCAN's_standard_error": 0.55, "methods'_agreement_beyond_0.05_eV": {"on_each_member's_sign": {"agree": 2, "disagree": 0, "too_close_to_tell": 1}, "on_each_pair's_order": {"agree": 3, "disagree": 0}}}}}, "hops": [{"hop": 1, "cell": 1, "between_sites_of": "Ti", "barrier_eV": {"r²SCAN": 0.52, "PBEsol": 0.46, "RPBE": 0.39}, "end_over_start_eV": {"r²SCAN": 0.0, "PBEsol": -0.01, "RPBE": -0.09}, "substitution_energy_eV": {"r²SCAN": 2.21, "PBEsol": 2.47, "RPBE": 2.21}, "binding_to_the_vacancy_eV": {"r²SCAN": 0.03, "PBEsol": 0.18, "RPBE": 0.09}, "activation_over_the_host's_own_atom_eV": {"r²SCAN": -0.9, "PBEsol": -1.13, "RPBE": -0.95}, "barrier_of_the_host's_own_atom_eV": {"r²SCAN": 1.4, "PBEsol": 1.41, "RPBE": 1.25}, "vacancy's_formation_energy_with_no_guest_eV": {"r²SCAN": 3.11, "PBEsol": 3.57, "RPBE": 2.77}, "log10_of_the_hop's_rate_per_s": {"100 °C": {"r²SCAN": 5.8, "PBEsol": 6.6, "RPBE": 7.6, "spread": 1.8}, "400 °C": {"r²SCAN": 9.2, "PBEsol": 9.7, "RPBE": 10.2, "spread": 1.0}}, "in_r²SCAN": {"with_no_vacancy": {"distance_from_the_site_Å": 0.2, "neighbours": {"N": {"count": 4, "shortest_Å": 1.98, "mean_Å": 2.05}, "Ti": {"count": 5, "shortest_Å": 2.76, "mean_Å": 2.93}}, "charge_e": 1.1, "volume_Å³": 9.8, "moment_μB": 0.0}, "at_the_start": {"neighbours": {"N": {"count": 4, "shortest_Å": 1.98, "mean_Å": 2.04}, "Ti": {"count": 6, "shortest_Å": 2.92, "mean_Å": 3.03}}, "charge_e": 1.11, "volume_Å³": 10.1, "moment_μB": 0.0, "cell's_moment_μB": 0.5, "atoms_near": "N -1.24 -1.27 0.88; N 1.83 -0.83 0.02; N -0.88 0.25 -1.86; N 0.32 1.65 1.26; N 1.62 2.02 -1.30; Ti -1.12 -0.02 2.70; Ti 2.50 0.29 -1.50; Si 1.47 2.56 0.33; Ti -2.94 -0.62 0.20; Ti 1.47 -2.48 -0.99; Ti -0.02 1.87 -2.47; Si -1.20 2.53 1.36; Ti -1.23 -2.91 -0.29; N -1.54 2.81 -0.28; N 1.62 -1.18 -2.60; N -2.48 1.36 1.68; Ti -0.31 -1.16 -3.12; Ti 3.27 -0.33 1.15"}, "at_the_top": {"neighbours": {"N": {"count": 3, "shortest_Å": 1.89, "mean_Å": 2.04}, "Ti": {"count": 5, "shortest_Å": 2.55, "mean_Å": 2.96}}, "charge_e": 1.08, "volume_Å³": 10.7, "moment_μB": 0.0, "cell's_moment_μB": 0.5, "atoms_near": "N 1.41 -0.36 -1.20; N -1.81 -0.64 -0.32; N -0.22 2.26 0.13; N 1.78 -0.07 1.74; N -0.91 -1.04 2.09; Ti -1.87 0.73 1.58; Ti 2.80 0.32 -0.06; Ti 0.99 2.17 1.93; Ti 0.86 -1.91 -2.27; Ti -1.79 -2.32 -1.43; N -0.74 1.90 2.60; Si 0.91 3.15 -0.83; Ti 1.89 0.88 -2.68; Ti -2.77 -1.78 1.38; Si -1.72 3.15 0.11"}, "moving_most_across_the_top": "the guest", "at_the_end": {"neighbours": {"N": {"count": 4, "shortest_Å": 2.01, "mean_Å": 2.12}, "Si": {"count": 1, "shortest_Å": 2.61, "mean_Å": 2.61}, "Ti": {"count": 8, "shortest_Å": 2.81, "mean_Å": 2.96}}, "charge_e": 0.88, "volume_Å³": 10.6, "moment_μB": 0.0, "cell's_moment_μB": 0.2}, "jump_Å": 2.4, "neighbours_left_behind": 5, "other_atoms_that_moved_over_1_Å": [], "band": [[0.0, 0.0], [0.2, 0.12], [0.9, 0.39], [1.5, 0.57], [0.41], [2.2, 0.11], [2.4, 0.01]], "moved_with_spin": false, "rise_in_the_cell's_pressure_from_start_to_top_GPa": 0.45, "estimated_change_at_a_relaxed_volume_eV": {"barrier": 0.0}}}, {"hop": 2, "cell": 1, "between_sites_of": "Ti", "barrier_eV": {"r²SCAN": 0.09, "PBEsol": 0.14, "RPBE": 0.03}, "end_over_start_eV": {"r²SCAN": -0.06, "PBEsol": 0.06, "RPBE": -0.06}, "substitution_energy_eV": {"PBEsol": 2.91, "RPBE": 2.7}, "binding_to_the_vacancy_eV": {"PBEsol": 0.95, "RPBE": 0.83}, "activation_over_the_host's_own_atom_eV": {"PBEsol": -1.97, "RPBE": -1.82}, "barrier_of_the_host's_own_atom_eV": {"r²SCAN": 1.17, "PBEsol": 1.16, "RPBE": 1.02}, "log10_of_the_hop's_rate_per_s": {"100 °C": {"r²SCAN": 11.6, "PBEsol": 11.1, "RPBE": 12.5, "spread": 1.4}, "400 °C": {"r²SCAN": 12.4, "PBEsol": 12.1, "RPBE": 12.9, "spread": 0.8}}, "in_r²SCAN": {"with_no_vacancy": {"distance_from_the_site_Å": 0.2, "neighbours": {"N": {"count": 4, "mean_Å": 2.0}, "Ti": {"count": 6, "shortest_Å": 2.51, "mean_Å": 2.83}}, "charge_e": 1.05, "volume_Å³": 9.3, "moment_μB": 0.0, "cell's_moment_μB": 0.8}, "at_the_start": {"neighbours": {"N": {"count": 3, "shortest_Å": 1.87, "mean_Å": 1.95}, "Si": {"count": 1, "shortest_Å": 2.49, "mean_Å": 2.49}, "Ti": {"count": 5, "shortest_Å": 2.56, "mean_Å": 2.84}}, "volume_Å³": 11.4, "moment_μB": 0.0, "atoms_near": "N -0.13 1.18 -1.45; N -0.15 -1.89 0.24; N -1.25 1.16 1.18; Si 2.40 0.50 -0.40; Ti 1.68 -1.20 1.51; Ti -1.04 2.56 -0.37; Ti -1.63 -2.10 -0.95; Ti -1.70 0.52 -2.43; Ti -1.47 -0.21 2.63; N 0.14 -1.29 2.75; N 2.75 0.73 1.35; N -0.92 -1.39 -2.76; N 0.73 3.18 0.75; N -2.76 1.78 -1.12; Ti -0.37 2.58 2.32; Ti 0.81 1.71 -2.98"}, "at_the_top": {"neighbours": {"N": {"count": 2, "shortest_Å": 1.85, "mean_Å": 1.87}, "Si": {"count": 1, "shortest_Å": 2.43, "mean_Å": 2.43}, "Ti": {"count": 5, "shortest_Å": 2.54, "mean_Å": 2.88}}, "charge_e": 0.72, "volume_Å³": 12.4, "moment_μB": 0.0, "cell's_moment_μB": 0.5, "atoms_near": "N -0.29 1.33 -1.25; N -0.34 -1.80 0.48; Si 2.33 0.64 -0.23; N -1.52 1.40 1.43; Ti 1.56 -1.07 1.70; Ti -1.79 -2.01 -0.77; Ti -1.20 2.58 -0.14; Ti -1.86 0.63 -2.24; N -1.06 -1.28 -2.56; N 0.04 -1.13 2.94; N 2.66 0.85 1.52; Ti -1.59 -0.07 2.83; Ti 0.65 1.83 -2.81; N 0.59 3.29 0.92; Ti 0.66 -3.44 0.03; N -2.93 1.89 -0.90"}, "moving_most_across_the_top": "the guest", "at_the_end": {"neighbours": {"N": {"count": 2, "shortest_Å": 1.96, "mean_Å": 1.96}, "Si": {"count": 1, "shortest_Å": 2.35, "mean_Å": 2.35}, "Ti": {"count": 7, "shortest_Å": 2.7, "mean_Å": 3.01}}, "charge_e": 0.75, "volume_Å³": 11.4, "moment_μB": 0.0}, "jump_Å": 1.37, "neighbours_left_behind": 3, "other_atoms_that_moved_over_1_Å": [], "band": [[0.0, 0.0], [0.0, 0.03], [0.2, 0.06], [0.6, 0.02], [0.8, -0.03], [1.1, -0.09], [1.4, -0.11], [1.4, -0.1], [1.4, -0.12], [1.4, -0.14]], "moved_with_spin": false, "rise_in_the_cell's_pressure_from_start_to_top_GPa": 0.48, "estimated_change_at_a_relaxed_volume_eV": {"barrier": -0.01}}}, {"hop": 3, "cell": 2, "between_sites_of": "Ti", "no_binding": "The guest's places with and without the vacancy are 1.4 Å apart, so the difference between two sites might count as binding.", "doubts": ["At the start, the guest lies over 1 Å from its place in the hop of the host's own atom."], "barrier_eV": {"r²SCAN": 0.09, "PBEsol": 0.11, "RPBE": 0.06}, "end_over_start_eV": {"r²SCAN": -0.28, "PBEsol": -0.33, "RPBE": -0.34}, "substitution_energy_eV": {"r²SCAN": 3.48, "PBEsol": 3.65, "RPBE": 3.35}, "barrier_of_the_host's_own_atom_eV": {"r²SCAN": 0.87, "PBEsol": 0.89, "RPBE": 0.82}, "vacancy's_formation_energy_with_no_guest_eV": {"r²SCAN": 3.94, "PBEsol": 4.28, "RPBE": 3.41}, "log10_of_the_hop's_rate_per_s": {"100 °C": {"r²SCAN": 11.6, "PBEsol": 11.4, "RPBE": 12.1, "spread": 0.7}, "400 °C": {"r²SCAN": 12.4, "PBEsol": 12.3, "RPBE": 12.7, "spread": 0.4}}, "in_r²SCAN": {"with_no_vacancy": {"distance_from_the_site_Å": 0.3, "neighbours": {"N": {"count": 4, "shortest_Å": 2.0, "mean_Å": 2.09}, "Ti": {"count": 7, "shortest_Å": 2.79, "mean_Å": 2.97}}, "charge_e": 1.13, "volume_Å³": 10.0, "moment_μB": 0.0, "cell's_moment_μB": 0.7}, "at_the_start": {"neighbours": {"N": {"count": 4, "shortest_Å": 1.89, "mean_Å": 2.06}, "Ti": {"count": 4, "shortest_Å": 2.77, "mean_Å": 2.94}}, "charge_e": 1.14, "volume_Å³": 11.5, "moment_μB": 0.0, "cell's_moment_μB": 0.9, "atoms_near": "N 0.64 0.68 1.64; N 0.62 -0.36 -1.91; N -1.91 0.52 -0.77; N -0.75 -2.03 0.28; Ti -2.40 -1.27 -0.54; Ti -1.03 0.04 -2.70; Ti 2.28 1.38 1.44; Ti 0.21 -2.55 -1.67; N 3.10 0.47 -0.19; Si -1.57 -2.15 1.89; Ti 2.51 -0.68 -1.98; N -0.92 2.82 1.52; Ti -0.69 1.47 2.94; N 2.14 -2.46 -1.01; N -1.72 -1.78 -2.41; N 1.90 2.96 0.17"}, "at_the_top": {"neighbours": {"N": {"count": 3, "shortest_Å": 1.89, "mean_Å": 1.99}, "Ti": {"count": 4, "shortest_Å": 2.91, "mean_Å": 2.99}}, "charge_e": 1.17, "volume_Å³": 11.1, "moment_μB": 0.0, "cell's_moment_μB": 0.9, "atoms_near": "N 0.16 1.23 1.43; N -1.27 -1.54 0.11; N 0.11 0.13 -2.06; N 1.87 -1.62 1.28; N 2.56 1.01 -0.45; N 1.64 -1.97 -1.30; Ti 1.79 1.95 1.20; N -2.52 1.02 -1.08; Ti -0.27 -2.10 -2.07; Ti 2.00 -0.13 -2.25; Ti -2.89 -0.75 -0.77; Si -2.14 -1.65 1.67; Ti -1.53 0.59 -2.86; Ti 3.17 -0.98 0.04; Ti -1.23 1.98 2.67"}, "moving_most_across_the_top": "the guest", "at_the_end": {"neighbours": {"N": {"count": 3, "mean_Å": 1.94}, "Ti": {"count": 3, "shortest_Å": 2.9, "mean_Å": 3.05}}, "charge_e": 1.13, "volume_Å³": 11.4, "moment_μB": 0.0, "cell's_moment_μB": 0.5}, "jump_Å": 1.77, "neighbours_left_behind": 4, "other_atoms_that_moved_over_1_Å": [], "band": [[0.0, 0.0], [0.3, 0.04], [0.6, 0.1], [0.8, 0.11], [0.9, 0.1], [1.4, -0.03], [1.6, -0.14], [1.7], [1.8, -0.25]], "moved_with_spin": false, "rise_in_the_cell's_pressure_from_start_to_top_GPa": 0.18, "estimated_change_at_a_relaxed_volume_eV": {"barrier": 0.0}}}, {"hop": 4, "cell": 3, "between_sites_of": "Ti", "doubts": ["Some of these results are doubtful; see the notes after them."], "barrier_eV": {"r²SCAN": 0.54, "PBEsol": 0.45, "RPBE": 0.54}, "end_over_start_eV": {"r²SCAN": -0.64, "PBEsol": -0.78, "RPBE": -0.59}, "substitution_energy_eV": {"r²SCAN": 2.18, "PBEsol": 2.41, "RPBE": 1.98}, "binding_to_the_vacancy_eV": {"r²SCAN": -0.2, "PBEsol": -0.29, "RPBE": -0.23}, "activation_over_the_host's_own_atom_eV": {"r²SCAN": 0.0, "PBEsol": 0.04, "RPBE": 0.1}, "barrier_of_the_host's_own_atom_eV": {"r²SCAN": 0.74, "PBEsol": 0.69, "RPBE": 0.67}, "vacancy's_formation_energy_with_no_guest_eV": {"r²SCAN": 3.92, "PBEsol": 4.15, "RPBE": 3.42}, "log10_of_the_hop's_rate_per_s": {"100 °C": {"r²SCAN": 5.6, "PBEsol": 6.9, "RPBE": 5.6, "spread": 1.3}, "400 °C": {"r²SCAN": 9.1, "PBEsol": 9.8, "RPBE": 9.1, "spread": 0.7}}, "in_r²SCAN": {"with_no_vacancy": {"distance_from_the_site_Å": 0.7, "neighbours": {"N": {"count": 2, "shortest_Å": 2.03, "mean_Å": 2.04}, "Si": {"count": 1, "shortest_Å": 2.44, "mean_Å": 2.44}, "Ti": {"count": 2, "shortest_Å": 3.02, "mean_Å": 3.06}}, "charge_e": 0.66, "volume_Å³": 13.8, "moment_μB": 0.0}, "at_the_start": {"neighbours": {"N": {"count": 2, "shortest_Å": 1.92, "mean_Å": 1.99}, "Si": {"count": 1, "shortest_Å": 2.43, "mean_Å": 2.43}, "Ti": {"count": 2, "shortest_Å": 3.06, "mean_Å": 3.12}}, "charge_e": 0.79, "volume_Å³": 13.4, "moment_μB": 0.0, "atoms_near": "N 0.79 -1.69 0.44; N -1.82 -0.68 -0.68; Si -0.38 2.12 -1.12; N 1.70 1.86 1.31; N -0.28 0.76 2.91; Si -2.56 -1.49 0.60; Ti -0.16 2.37 1.92; N 3.08 -0.31 -0.60; Ti -1.18 -1.79 -2.35; Si 0.60 0.20 -3.16; Si 0.60 -3.20 -0.31; Ti 2.73 -1.89 0.78; N -1.20 0.03 -3.25; N -2.49 -0.98 2.23; Ti -2.89 0.46 -1.95; N -0.32 3.53 0.06; N -2.09 2.31 -1.72"}, "at_the_top": {"neighbours": {"N": {"count": 3, "shortest_Å": 1.84, "mean_Å": 1.96}, "Ti": {"count": 3, "shortest_Å": 2.88, "mean_Å": 3.01}}, "charge_e": 1.13, "volume_Å³": 14.0, "moment_μB": 0.0, "cell's_moment_μB": 0.1, "atoms_near": "N 0.31 -1.62 -0.83; N -0.84 0.90 1.46; N 1.07 1.82 -0.13; Ti -0.87 2.69 0.58; Ti 2.26 -1.78 -0.64; N -2.30 -0.45 -2.10; Ti 2.91 1.16 -0.57; N -3.02 -0.81 0.80; N 2.56 -0.21 -2.05; Ti -2.79 0.92 1.55; Si -3.06 -1.29 -0.85; Si 0.07 -3.06 -1.68; Ti -0.13 1.45 3.19"}, "moving_most_across_the_top": "Si, 4.0 Å from the guest", "at_the_end": {"neighbours": {"N": {"count": 4, "shortest_Å": 1.93, "mean_Å": 2.06}, "Ti": {"count": 2, "shortest_Å": 2.97, "mean_Å": 2.97}}, "charge_e": 1.16, "volume_Å³": 12.3, "moment_μB": 0.0}, "jump_Å": 2.76, "neighbours_left_behind": 4, "other_atoms_that_moved_over_1_Å": [], "band": [[0.0, 0.0], [0.6, 0.14], [1.2, 0.45], [1.6, 0.56], [1.6, -0.01], [2.0, -0.18], [2.8, -0.63]], "other_bands'_tops_eV": ["0.56"], "moved_with_spin": false, "rise_in_the_cell's_pressure_from_start_to_top_GPa": 0.15, "estimated_change_at_a_relaxed_volume_eV": {"barrier": -0.01}}, "notes_on_the_results": {"doubts": ["For the host's own atom: The motion across the top is chiefly that of other atoms, so the barrier of the hopping atom's own step may differ."]}}], "run_times": ["r²SCAN relaxations and elastic bands in our DFT code, for a hop into a vacancy, 4 runs (119 atoms): 31 to 42 s each on one H200.", "searches for lower electronic states, and single points in r²SCAN, PBEsol and RPBE, in our DFT code, 6 runs (119 to 120 atoms): 40 to 140 s each on one H200.", "a search for paths on the learned potential PET-MAD-S 1.6, 4 runs (119 atoms): 647 to 704 s each on 4 vCPUs (AMD EPYC).", "r²SCAN relaxations and elastic bands in our DFT code, for a hop into a vacancy, 4 runs (119 atoms): 28 to 67 s each on one H100.", "searches for lower electronic states, and single points in r²SCAN, PBEsol and RPBE, in our DFT code, 9 runs (119 to 120 atoms): 38 to 149 s each on one H100.", "r²SCAN relaxations in our DFT code, of a guest on the host's site, 4 runs (120 atoms): 124 to 332 s each on 8 vCPUs (AMD EPYC, Intel Xeon).", "r²SCAN relaxation of an element's crystal in our DFT code, 2 runs (2 atoms): 9 to 12 s each on 8 vCPUs (AMD EPYC).", "PBEsol relaxation of an element's crystal in our DFT code, 2 runs (2 atoms): 6 to 8 s each on 8 vCPUs (AMD EPYC).", "RPBE relaxation of an element's crystal in our DFT code, 2 runs (2 atoms): 7 to 8 s each on 8 vCPUs (AMD EPYC)."]}